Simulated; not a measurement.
{"series": "Ions by the loss of Cp from HfCp(NH2)ₙ, in the gas", "what_changes": "the number of NH2 ligands, n", "about": "These values are gathered from the members' own records, and the series may have further members that aren't given here. A pair of members is compared in the methods that have both. The methods disagree on it if two put it in opposite orders, each by more than any stated margin, and it's otherwise too close to tell if one is within that margin. Signs are counted likewise. A percentage is null where the mean size is within the margin. Agreement between methods doesn't show that they're right.", "quantities": [{"quantity": "the threshold at 0 K of dissociative attachment, with the electron on what is lost, in eV", "methods_and_checks": ["A threshold is the least energy that an electron has to bring for the parts at rest, with no barrier or resonance calculated, and a negative one means that the step gives out energy. Single points in PySCF, in a triple-zeta basis with diffuse functions (quadruple zeta for CCSD(T)), on ωB97X-D3(BJ) structures, with a shared spin–orbit shift and, unless the value is vertical, zero-point energy. A member may never have been made. Each ion has the lowest form that any start reached. Other isomers weren't searched for, and may lie lower. Thresholds of attachment aren't checked against measurements."], "members": [{"member": "e⁻ + HfCp → Hf + Cp⁻", "note": "In the reference determinant of CCSD(T), HfCp is a mixture of spins (⟨S²⟩ is 0.97, against 0.75 for a pure doublet), which makes CCSD(T) and B2GP-PLYP-D3(BJ) less sure. One determinant may give only part of the spin–orbit lowering of the free Hf, so thresholds that produce it may be too high.", "ωB97M-V": 2.42, "PBE0-D3(BJ)": 2.54, "r²SCAN-D4": 2.57, "B2GP-PLYP-D3(BJ)": 2.48, "CCSD(T)": 2.56}, {"member": "e⁻ + HfCp(NH2) → Hf(NH2) + Cp⁻", "note": "In ωB97M-V, HfCp(NH2) is a mixture of spins (⟨S²⟩ is 0.29, against 0.00 for a pure singlet), and no energy is corrected for that.", "ωB97M-V": 2.54, "PBE0-D3(BJ)": 2.58, "r²SCAN-D4": 2.63, "B2GP-PLYP-D3(BJ)": 2.58, "CCSD(T)": 2.48}, {"member": "e⁻ + HfCp(NH2)2 → Hf(NH2)2 + Cp⁻", "ωB97M-V": 2.45, "PBE0-D3(BJ)": 2.63, "r²SCAN-D4": 2.9, "B2GP-PLYP-D3(BJ)": 2.57, "CCSD(T)": 2.39}, {"member": "e⁻ + HfCp(NH2)3 → Hf(NH2)3 + Cp⁻", "ωB97M-V": 2.62, "PBE0-D3(BJ)": 2.47, "r²SCAN-D4": 2.42, "B2GP-PLYP-D3(BJ)": 2.66}], "agreement": {"margin": 0.05, "all methods": {"on_each_member's_sign": {"agree": 4, "disagree": 0}, "on_each_pair's_order": {"agree": 0, "disagree": 6}}, "PBE0-D3(BJ) against ωB97M-V": {"on_each_member's_sign": {"agree": 4, "disagree": 0}, "on_each_pair's_order": {"agree": 0, "disagree": 3, "too_close_to_tell": 3}, "mean_difference": 0.0475, "mean_absolute_difference_as_percent_of_the_mean_size": 4.9, "mean_absolute_difference_in_changes_between_members_as_percent_of_their_mean_size": 155.1}, "r²SCAN-D4 against ωB97M-V": {"on_each_member's_sign": {"agree": 4, "disagree": 0}, "on_each_pair's_order": {"agree": 1, "disagree": 4, "too_close_to_tell": 1}, "mean_difference": 0.122, "mean_absolute_difference_as_percent_of_the_mean_size": 8.9, "mean_absolute_difference_in_changes_between_members_as_percent_of_their_mean_size": 291.3}, "B2GP-PLYP-D3(BJ) against ωB97M-V": {"on_each_member's_sign": {"agree": 4, "disagree": 0}, "on_each_pair's_order": {"agree": 4, "disagree": 0, "too_close_to_tell": 2}, "mean_difference": 0.065, "mean_absolute_difference_as_percent_of_the_mean_size": 2.6, "mean_absolute_difference_in_changes_between_members_as_percent_of_their_mean_size": 37.7}, "CCSD(T) against ωB97M-V": {"on_each_member's_sign": {"agree": 3, "disagree": 0}, "on_each_pair's_order": {"agree": 1, "disagree": 1, "too_close_to_tell": 1}, "mean_difference": 0.00667, "mean_absolute_difference_as_percent_of_the_mean_size": 3.5, "mean_absolute_difference_in_changes_between_members_as_percent_of_their_mean_size": 166.7}}}, {"quantity": "the threshold at 0 K of dissociative ionisation, in eV", "methods_and_checks": ["A threshold is the least energy that an electron has to bring for the parts at rest, with no barrier or resonance calculated, and a negative one means that the step gives out energy. Single points in PySCF, in a triple-zeta basis with diffuse functions (quadruple zeta for CCSD(T)), on ωB97X-D3(BJ) structures, with a shared spin–orbit shift and, unless the value is vertical, zero-point energy. A member may never have been made. Each ion has the lowest form that any start reached. Other isomers weren't searched for, and may lie lower. The check that follows covers only the members that are marked as within it. On 16 measured thresholds of dissociative ionisation (of halomethanes, three hydrides and three carbonyls), ωB97M-V is off by a mean of 0.25 eV (2.1%), which passes the limit of 3% that was set beforehand, as do its trends."], "members": [{"member": "e⁻ + HfCp → Hf⁺ + Cp + 2 e⁻", "note": "In the reference determinant of CCSD(T), HfCp is a mixture of spins (⟨S²⟩ is 0.97, against 0.75 for a pure doublet), which makes CCSD(T) and B2GP-PLYP-D3(BJ) less sure. In ωB97M-V, Hf⁺ is a mixture of spins (⟨S²⟩ is 0.91, against 0.75 for a pure doublet), and no energy is corrected for that. Its own record has more doubts.", "ωB97M-V": 10.66, "PBE0-D3(BJ)": 10.84, "r²SCAN-D4": 10.8, "B2GP-PLYP-D3(BJ)": 10.81, "CCSD(T)": 10.8}, {"member": "e⁻ + HfCp(NH2) → Hf(NH2)⁺ + Cp + 2 e⁻", "note": "In ωB97M-V, HfCp(NH2) is a mixture of spins (⟨S²⟩ is 0.29, against 0.00 for a pure singlet), and no energy is corrected for that. In ωB97M-V, Hf(NH2)⁺ is a mixture of spins (⟨S²⟩ is 0.18, against 0.00 for a pure singlet), and no energy is corrected for that.", "ωB97M-V": 10.57, "PBE0-D3(BJ)": 10.57, "r²SCAN-D4": 10.53, "B2GP-PLYP-D3(BJ)": 10.69, "CCSD(T)": 10.61}, {"member": "e⁻ + HfCp(NH2)2 → Hf(NH2)2⁺ + Cp + 2 e⁻", "ωB97M-V": 10.6, "PBE0-D3(BJ)": 10.46, "r²SCAN-D4": 10.47, "B2GP-PLYP-D3(BJ)": 10.67, "CCSD(T)": 10.67}, {"member": "e⁻ + HfCp(NH2)3 → Hf(NH2)3⁺ + Cp + 2 e⁻", "ωB97M-V": 10.17, "PBE0-D3(BJ)": 9.99, "r²SCAN-D4": 9.95, "B2GP-PLYP-D3(BJ)": 10.28}], "agreement": {"margin": 0.05, "all methods": {"on_each_member's_sign": {"agree": 4, "disagree": 0}, "on_each_pair's_order": {"agree": 5, "disagree": 1}}, "PBE0-D3(BJ) against ωB97M-V": {"on_each_member's_sign": {"agree": 4, "disagree": 0}, "on_each_pair's_order": {"agree": 5, "disagree": 0, "too_close_to_tell": 1}, "mean_difference": -0.035, "mean_absolute_difference_as_percent_of_the_mean_size": 1.2, "mean_absolute_difference_in_changes_between_members_as_percent_of_their_mean_size": 81.3}, "r²SCAN-D4 against ωB97M-V": {"on_each_member's_sign": {"agree": 4, "disagree": 0}, "on_each_pair's_order": {"agree": 5, "disagree": 0, "too_close_to_tell": 1}, "mean_difference": -0.0625, "mean_absolute_difference_as_percent_of_the_mean_size": 1.3, "mean_absolute_difference_in_changes_between_members_as_percent_of_their_mean_size": 78.0}, "B2GP-PLYP-D3(BJ) against ωB97M-V": {"on_each_member's_sign": {"agree": 4, "disagree": 0}, "on_each_pair's_order": {"agree": 5, "disagree": 0, "too_close_to_tell": 1}, "mean_difference": 0.112, "mean_absolute_difference_as_percent_of_the_mean_size": 1.1, "mean_absolute_difference_in_changes_between_members_as_percent_of_their_mean_size": 16.7}, "CCSD(T) against ωB97M-V": {"on_each_member's_sign": {"agree": 3, "disagree": 0}, "on_each_pair's_order": {"agree": 2, "disagree": 0, "too_close_to_tell": 1}, "mean_difference": 0.0833, "mean_absolute_difference_as_percent_of_the_mean_size": 0.8, "mean_absolute_difference_in_changes_between_members_as_percent_of_their_mean_size": 111.1}}}, {"quantity": "the threshold at 0 K of dissociative attachment, with the electron on what remains, in eV", "methods_and_checks": ["A threshold is the least energy that an electron has to bring for the parts at rest, with no barrier or resonance calculated, and a negative one means that the step gives out energy. Single points in PySCF, in a triple-zeta basis with diffuse functions (quadruple zeta for CCSD(T)), on ωB97X-D3(BJ) structures, with a shared spin–orbit shift and, unless the value is vertical, zero-point energy. A member may never have been made. Each ion has the lowest form that any start reached. Other isomers weren't searched for, and may lie lower. Thresholds of attachment aren't checked against measurements."], "members": [{"member": "e⁻ + HfCp(NH2)2 → Hf(NH2)2⁻ + Cp", "ωB97M-V": 4.19, "PBE0-D3(BJ)": 4.15, "r²SCAN-D4": 4.16, "B2GP-PLYP-D3(BJ)": 4.33, "CCSD(T)": 4.09}, {"member": "e⁻ + HfCp(NH2)3 → Hf(NH2)3⁻ + Cp", "ωB97M-V": 4.2, "PBE0-D3(BJ)": 4.04, "r²SCAN-D4": 4.03, "B2GP-PLYP-D3(BJ)": 4.18}], "agreement": {"margin": 0.05, "all methods": {"on_each_member's_sign": {"agree": 2, "disagree": 0}, "on_each_pair's_order": {"agree": 0, "disagree": 0, "too_close_to_tell": 1}}, "PBE0-D3(BJ) against ωB97M-V": {"on_each_member's_sign": {"agree": 2, "disagree": 0}, "on_each_pair's_order": {"agree": 0, "disagree": 0, "too_close_to_tell": 1}, "mean_difference": -0.1, "mean_absolute_difference_as_percent_of_the_mean_size": 2.4, "mean_absolute_difference_in_changes_between_members_as_percent_of_their_mean_size": null}, "r²SCAN-D4 against ωB97M-V": {"on_each_member's_sign": {"agree": 2, "disagree": 0}, "on_each_pair's_order": {"agree": 0, "disagree": 0, "too_close_to_tell": 1}, "mean_difference": -0.1, "mean_absolute_difference_as_percent_of_the_mean_size": 2.4, "mean_absolute_difference_in_changes_between_members_as_percent_of_their_mean_size": null}, "B2GP-PLYP-D3(BJ) against ωB97M-V": {"on_each_member's_sign": {"agree": 2, "disagree": 0}, "on_each_pair's_order": {"agree": 0, "disagree": 0, "too_close_to_tell": 1}, "mean_difference": 0.06, "mean_absolute_difference_as_percent_of_the_mean_size": 1.9, "mean_absolute_difference_in_changes_between_members_as_percent_of_their_mean_size": null}}}]}